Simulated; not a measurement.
{"material": "amorphous Hf₃₄Si₃₄Ta₃₂ oxide", "family": "amorphous high-κ oxides", "design": {"base": "Hf", "second": "Ta", "second_percent": 32, "third": "Si", "third_percent": 34, "fourth": null, "fourth_percent": 0, "nitrogen": 0}, "nominal_atomic_percent": {"Hf": 10.76, "O": 68.35, "Si": 10.76, "Ta": 10.13}, "method": "One cell of this glass, which learned potentials quenched from the melt and DFT then relaxed. One cell's values scatter about the glass's. Springs kept the hot anions from pairing. So fast a quench leaves more disorder than a real glass has, and the composition may really crystallise or unmix. VASP then calculated the cells in r²SCAN+rVV10 at one k-point, without spin. A cell counts as relaxed if no force is over 0.15 eV/Å. A learned potential proposes how the ions follow a strain or a field, and directions in which it slides are pinned. That can leave one cell's modulus a fifth too high. The moduli are Voigt's averages, an upper bound. Neighbours are counted within 1.32 times the cation's usual distance to its three nearest anions, and their means are over the cations. The mean bond length averages each kind of bond's median. The formation energy is from the elements' crystals and molecules, whose runs had their own cutoff and k-meshes, with no correction. The electrons' responses are plain r²SCAN's. The spectrum is of independent electrons on a finer mesh, with the empty bands raised by HSE06's shift. Tauc's line is fitted where α is 30,000 to 200,000 per cm, and no gap is given where it ends well below the cells' lowest transitions. The index is at 633 nm, from ε∞ in a finite field, with that spectrum's dispersion.", "check_against_measurements": {"summary": "Against measurements on dense films and bulk glasses of oxides and oxynitrides, this method's mean error, and its root-mean-square error in a change, were: density 1% low and 5% (45 cases); Young's modulus 18% low and 21% (29 cases); index 1% high and 3% (34 cases); dielectric constant κ 3% low and 37% (76 cases); Tauc gap 13% low and 23% (31 cases, and 1 with no value). Over amorphous materials of all sorts, they were 1% high and 2% for 50 bond lengths, and 1% high and 13% for 53 coordination numbers. No formation energy or thermal conductivity was compared.", "properties": {"density": {"bar": "met", "least_change_taken_as_resolved": "12%"}, "Young's modulus": {"bar": "missed, with an error in a change of 21% (23% among films), against a bar of 11% and 64% for predicting no change", "least_change_taken_as_resolved": "26%"}, "refractive index": {"bar": "missed, with an error in a change of 4.1% among films, against a bar of 3.5% and 19% for predicting no change", "least_change_taken_as_resolved": "7%"}, "dielectric constant κ": {"bar": "missed, with an error in a change of 37% (45% among films), against a bar of 15% and 90% for predicting no change", "least_change_taken_as_resolved": "57%"}, "Tauc gap": {"bar": "missed, with an error in a change of 23%, against a bar of 9% and 39% for predicting no change", "least_change_taken_as_resolved": "26%"}, "mean bond length": {"bar": "missed, with an error in a change of 2.7% among films, against a bar of 2% and 22% for predicting no change", "least_change_taken_as_resolved": "4%"}, "mean coordination number": {"bar": "missed, with an error in a change of 13% (15% among films), against a bar of 10% and 69% for predicting no change", "least_change_taken_as_resolved": "17%"}}}, "atoms_in_the_cell": {"Hf": 11, "O": 69, "Si": 11, "Ta": 10}, "density_g_per_cm3": 6.814, "youngs_modulus_gpa": 122.63, "mean_coordination": 5.5, "mean_bond_length_angstrom": 1.956, "formation_energy_ev_per_atom": -3.22, "static_dielectric_constant": 11.76, "refractive_index": 1.937, "tauc_gap_ev": 4.905, "bulk_modulus_gpa": 79.861, "shear_modulus_gpa": 49.285, "electronic_dielectric_constant": 3.643, "hse06_gap_between_levels_at_gamma_ev": 5.056, "failures": [], "structure_from_the_learned_potential": {"cubic_cell_side_angstrom": 10.816, "positions_angstrom": {"Hf": [[8.9, 5.312, 6.353], [0.398, 2.875, 6.254], [8.211, 9.306, 8.916], [10.171, 4.021, 3.046], [8.148, 6.504, 0.759], [3.564, 0.569, 0.962], [4.603, 2.357, 9.059], [7.491, 1.431, 3.744], [1.364, 6.146, 5.185], [1.402, 2.971, 0.741], [2.263, 5.176, 8.671]], "O": [[5.958, 2.446, 3.152], [2.135, 6.63, 7.161], [8.628, 2.965, 3.588], [0.214, 6.843, 3.694], [0.35, 2.376, 4.168], [3.253, 5.875, 10.29], [5.802, 3.695, 9.786], [1.858, 1.326, 2.042], [10.195, 5.835, 0.182], [1.029, 10.78, 4.13], [10.124, 2.932, 1.072], [1.221, 4.129, 2.269], [6.095, 5.08, 3.986], [6.929, 10.288, 2.874], [5.124, 6.261, 6.278], [1.194, 8.48, 5.617], [2.42, 10.504, 10.489], [8.808, 0.737, 2.039], [7.05, 4.615, 6.403], [9.82, 7.893, 1.355], [7.369, 7.719, 7.838], [5.304, 9.205, 6.457], [3.901, 7.159, 1.843], [4.149, 0.657, 7.672], [1.863, 1.649, 6.935], [6.222, 6.708, 0.02], [5.235, 0.774, 10.559], [0.877, 8.588, 10.7], [2.922, 1.948, 4.344], [1.079, 4.205, 10.04], [3.105, 6.573, 4.322], [5.676, 0.213, 4.836], [9.204, 3.282, 6.678], [2.969, 10.287, 5.717], [3.471, 3.727, 8.248], [9.263, 2.802, 9.243], [10.212, 1.08, 6.909], [10.472, 4.725, 5.034], [8.329, 6.769, 5.011], [8.124, 4.657, 10.654], [4.372, 10.765, 2.613], [7.295, 9.708, 0.117], [3.918, 4.007, 3.12], [7.848, 10.363, 7.11], [2.117, 4.208, 5.325], [6.362, 1.699, 7.98], [3.28, 2.363, 0.001], [4.664, 9.189, 0.24], [0.541, 6.834, 9.123], [7.498, 1.483, 5.79], [6.1, 9.818, 8.785], [8.968, 5.543, 8.32], [9.818, 10.276, 0.273], [5.053, 8.491, 3.804], [8.621, 0.549, 9.238], [10.384, 6.918, 6.574], [0.39, 1.326, 10.291], [1.78, 9.974, 8.029], [7.49, 2.234, 0.429], [4.437, 7.622, 8.872], [6.128, 4.385, 1.455], [8.903, 5.585, 2.493], [9.374, 9.239, 3.495], [0.477, 4.335, 7.736], [10.296, 9.26, 8.428], [8.965, 7.717, 9.999], [2.545, 8.883, 3.381], [7.608, 7.846, 2.241], [4.654, 3.675, 5.602]], "Si": [[1.933, 9.58, 4.693], [5.809, 10.088, 10.349], [1.547, 1.412, 3.654], [6.856, 3.695, 0.153], [5.546, 3.986, 2.909], [10.536, 7.421, 10.593], [2.653, 0.267, 7.097], [5.736, 4.909, 5.577], [5.45, 10.039, 3.546], [3.388, 3.486, 4.589], [3.681, 7.709, 3.343]], "Ta": [[8.586, 1.633, 7.499], [9.224, 7.282, 3.5], [9.987, 4.547, 9.443], [4.463, 7.191, 0.019], [8.604, 9.592, 1.809], [6.07, 0.194, 6.767], [0.688, 7.99, 7.51], [5.584, 7.687, 7.422], [0.72, 10.282, 9.837], [9.224, 1.439, 0.164]]}}, "structure_relaxed_by_dft": {"cubic_cell_side_angstrom": 10.811, "positions_angstrom": {"Hf": [[8.898, 5.315, 6.371], [0.389, 2.876, 6.249], [8.212, 9.287, 8.908], [10.169, 4.049, 3.045], [8.142, 6.508, 0.764], [3.563, 0.559, 0.946], [4.603, 2.347, 9.052], [7.502, 1.431, 3.733], [1.355, 6.137, 5.187], [1.412, 2.977, 0.745], [2.257, 5.168, 8.652]], "O": [[5.969, 2.451, 3.148], [2.136, 6.626, 7.147], [8.632, 2.974, 3.584], [0.195, 6.822, 3.692], [0.348, 2.381, 4.156], [3.251, 5.846, 10.284], [5.803, 3.689, 9.779], [1.855, 1.325, 2.029], [10.2, 5.844, 0.207], [1.02, 10.77, 4.118], [10.122, 2.965, 1.05], [1.228, 4.133, 2.278], [6.086, 5.089, 3.99], [6.917, 10.288, 2.846], [5.117, 6.274, 6.278], [1.196, 8.464, 5.606], [2.435, 10.51, 10.441], [8.808, 0.753, 2.044], [7.044, 4.621, 6.416], [9.791, 7.908, 1.358], [7.378, 7.697, 7.833], [5.316, 9.211, 6.448], [3.91, 7.139, 1.845], [4.149, 0.657, 7.667], [1.862, 1.648, 6.92], [6.223, 6.713, 0.013], [5.239, 0.771, 10.543], [0.885, 8.588, 10.706], [2.919, 1.941, 4.341], [1.079, 4.21, 10.038], [3.099, 6.564, 4.327], [5.681, 0.22, 4.825], [9.195, 3.284, 6.688], [2.97, 10.279, 5.699], [3.47, 3.721, 8.241], [9.248, 2.785, 9.247], [10.215, 1.07, 6.903], [10.458, 4.719, 5.042], [8.306, 6.768, 5.03], [8.13, 4.658, 10.664], [4.354, 10.765, 2.613], [7.303, 9.694, 0.116], [3.914, 4.004, 3.118], [7.856, 10.35, 7.11], [2.099, 4.197, 5.324], [6.385, 1.698, 7.985], [3.287, 2.359, 10.804], [4.659, 9.185, 0.249], [0.559, 6.839, 9.12], [7.507, 1.477, 5.786], [6.102, 9.797, 8.777], [8.996, 5.536, 8.34], [9.837, 10.285, 0.3], [5.049, 8.489, 3.803], [8.628, 0.534, 9.244], [10.379, 6.915, 6.569], [0.394, 1.332, 10.276], [1.781, 9.964, 8.009], [7.482, 2.23, 0.438], [4.412, 7.636, 8.873], [6.126, 4.394, 1.455], [8.888, 5.596, 2.497], [9.358, 9.248, 3.521], [0.485, 4.327, 7.734], [10.299, 9.264, 8.436], [8.97, 7.712, 9.988], [2.54, 8.868, 3.365], [7.598, 7.846, 2.254], [4.647, 3.681, 5.606]], "Si": [[1.928, 9.57, 4.677], [5.811, 10.075, 10.346], [1.544, 1.41, 3.645], [6.853, 3.696, 0.156], [5.543, 3.991, 2.911], [10.54, 7.422, 10.593], [2.653, 0.265, 7.081], [5.73, 4.92, 5.584], [5.44, 10.039, 3.536], [3.379, 3.483, 4.59], [3.68, 7.694, 3.342]], "Ta": [[8.585, 1.63, 7.504], [9.198, 7.291, 3.522], [9.982, 4.532, 9.485], [4.452, 7.174, 0.015], [8.602, 9.591, 1.815], [6.079, 0.2, 6.755], [0.701, 7.992, 7.503], [5.581, 7.696, 7.431], [0.716, 10.278, 9.829], [9.221, 1.445, 0.164]]}}, "run_times": ["melt and quench on the learned potential PET-MAD-S 1.6 (with VASP's single points, to correct its pressure), 6 runs (98 to 101 atoms): 6,424 to 7,470 s each on 4 vCPUs (AMD EPYC).", "r²SCAN+rVV10 relaxation in VASP, 6 runs (98 to 101 atoms): 354 to 1,588 s each on 16 vCPUs (AMD EPYC, Intel Xeon).", "r²SCAN response to a field in VASP, 4 runs (101 atoms): 2,383 to 4,341 s each on 16 vCPUs (AMD EPYC).", "r²SCAN+rVV10 force constants in VASP, 4 runs (101 atoms): 590 to 1,365 s each on 16 vCPUs (AMD EPYC, Intel Xeon).", "r²SCAN+rVV10 elastic constants in VASP, 6 runs (98 to 101 atoms): 828 to 1,387 s each on 16 vCPUs (AMD EPYC, Intel Xeon).", "HSE06 levels in VASP, 4 runs (101 atoms): 195 to 306 s each on 16 vCPUs (AMD EPYC, Intel Xeon).", "r²SCAN optical spectrum in VASP, 4 runs (101 atoms): 444 to 846 s each on 16 vCPUs (AMD EPYC, Intel Xeon).", "r²SCAN response to a field in VASP (again, by damped steps, as the Born charges had missed their sum rule) (101 atoms): 1,641 s on 16 vCPUs (Intel Xeon)."]}